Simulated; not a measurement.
{"formula": "C14H15N5S", "space_group": "P-1", "property": "refractive index and optical absorption", "method": {"name": "r²SCAN+rVV10 by independent particles, moved to HSE06's gap, without excitons, local fields, phonons or spin–orbit coupling", "program": "dft", "known_error": "In our tests on three crystals of molecules or rare-gas atoms the refractive index was 6 to 9% too high, partly because their relaxed cells are denser than the measured ones."}, "notes": ["Local fields, which are strong in a molecule or a molecular ion, would lower the index most along its bonds, and can halve the birefringence.", "The onsets rest on HSE06's gap, which is too narrow in such crystals, and leave out excitons, which lower a real edge and so take back much of that error, or reverse it. In our two tests, that gap lay 0.3 and 0.4 eV above the measured edge of absorption.", "Coordinates of k are in the reciprocal axes of the conventional cell."], "caution": "The crystal's structure or ground state is in some doubt; see the notes after the results.", "structure": {"cell": {"a": 7.944, "b": 7.956, "c": 10.366, "alpha": 93.88, "beta": 94.86, "gamma": 94.54}, "sites": [["C", "2i", -0.0031, 0.2395, 0.0097], ["C", "2i", 0.0368, 0.5681, 0.2958], ["C", "2i", 0.0575, 0.6304, 0.1762], ["C", "2i", 0.0651, 0.2788, 0.8894], ["C", "2i", 0.1085, 0.3942, 0.6459], ["C", "2i", 0.1651, 0.6995, 0.992], ["C", "2i", 0.2098, 0.2422, 0.8289], ["C", "2i", 0.2289, 0.2993, 0.7064], ["C", "2i", 0.2541, 0.0344, 0.2198], ["C", "2i", 0.2894, 0.7205, 0.8956], ["C", "2i", 0.2863, 0.8312, 0.5488], ["C", "2i", 0.2914, 0.9051, 0.4206], ["C", "2i", 0.3475, 0.5413, 0.1385], ["C", "2i", 0.4192, 0.7054, 0.5687], ["H", "2i", 0.1302, 0.4939, 0.342], ["H", "2i", 0.1286, 0.4392, 0.5516], ["H", "2i", 0.1588, 0.7705, 0.5552], ["H", "2i", 0.2332, 0.7847, 0.8153], ["H", "2i", 0.3033, 0.168, 0.8747], ["H", "2i", 0.3259, 0.5979, 0.8587], ["H", "2i", 0.3052, 0.9341, 0.6257], ["H", "2i", 0.3399, 0.2689, 0.6582], ["H", "2i", 0.3332, 0.4066, 0.107], ["H", "2i", 0.3749, 0.5584, 0.2435], ["H", "2i", 0.4037, 0.7974, 0.9382], ["H", "2i", 0.3995, 0.6013, 0.4932], ["H", "2i", 0.4121, 0.6527, 0.6625], ["H", "2i", 0.4532, 0.6039, 0.0951], ["H", "2i", 0.4534, 0.2346, 0.4358], ["N", "2i", 0.057, 0.1633, 0.1135], ["N", "2i", 0.1947, 0.6206, 0.1015], ["N", "2i", 0.2061, 0.1114, 0.1104], ["N", "2i", 0.3918, 0.954, 0.2304], ["N", "2i", 0.4108, 0.8792, 0.344], ["S", "2i", 0.1378, 0.0268, 0.3569]], "relaxed_in": "r²SCAN+rVV10", "starting_structure": "a measured one from the Crystallography Open Database"}, "values": {"refractive_index_at_long_wavelengths": 2.01, "electronic_permittivity": 4.02, "refractive_index_at_589_nm": 2.33, "refractive_index_at_589_nm_by_polarisation": {"at 37° from b": 1.59, "at 39° from a": 2.08, "at 49° from c": 3.07}, "birefringence_at_long_wavelengths": 0.832, "birefringence_at_589_nm": 1.487, "abbe_number": null, "onset_of_direct_absorption_at_1_per_μm_eV": 2.3, "onset_above_band_gap_eV": 0.1, "onset_of_direct_absorption_at_10_per_μm_eV": 2.53, "direct_absorption_at_589_nm_per_μm": 0, "efficiency_of_an_ideal_solar_cell_0.5_μm_thick_by_direct_absorption_percent": 14.9}, "ground_state": {"method": "r²SCAN+rVV10", "program": "dft", "energy_above_hull_meV_per_atom": 232, "magnetic_order": "none"}, "notes_on_the_results": {"notes": ["Every transition is moved up by 0.58 eV, which makes the least direct gap 2.30 eV, as in HSE06. The band gap in HSE06 is 2.20 eV, and without phonons nothing is absorbed between the two.", "The transition across r²SCAN+rVV10's least direct gap, at a point near k = (−0.46, 0.04, 0.21), is weak: its Kane energy 2|p|²/m is 0.12 eV, as a mean over polarisations. The first transition at that point whose mean Kane energy is 1 eV or more lies 0.28 eV higher.", "Some polarisation reaches 1 per μm at 2.30 eV, and each has done so by 2.87 eV. But they don't all reach it at once until 4.49 eV.", "Up to 9 eV, the mean ε₂, smoothed by 0.1 eV, has 6 peaks, of which the lowest in energy and the most prominent are 7.6 at 2.8 eV, 2.9 at 5.2 eV, 2.6 at 6.4 eV and 1.7 at 7.9 eV.", "The mean index rises by 0.9515 from 656 to 486 nm, for an Abbe number of 1.4, which doesn't count, since the crystal absorbs at or near those wavelengths.", "Sunlight (AM1.5G) offers 10.5 mA/cm² above the band gap of 2.20 eV, of which a film 500 nm thick on a mirror, with no reflection at its front, absorbs 8.5 by direct transitions. With only the radiative loss of a perfect absorber with that gap, a film's efficiency would be 14.9%.", "The remaining notes are on the crystal's structure and ground state.", "Its volume ends 8% smaller than in the measured structure from which it began. The calculation leaves out thermal and zero-point expansion.", "In our tests on crystals of molecules, so narrow a gap in r²SCAN+rVV10 was typically 25 to 40% narrower than HSE06's, which may itself be too narrow."]}, "run_times": {"this_property": ["HSE06 single point with band energies (70 atoms, 18 k-points, bands at 7 k-points): 44 s on 32 vCPUs (Intel Xeon).", "r²SCAN+rVV10 single point with independent-particle optics (70 atoms, 30 k-points, 264 bands, k·p interpolation between the k-points): 74 s on 16 vCPUs (Intel Xeon).", "r²SCAN+rVV10 single point with independent-particle optics (70 atoms, 30 k-points, 1 k-point for the optics, 89 empty bands): 66 s on 16 vCPUs (Intel Xeon).", "Together these used 61 vCPU-minutes."]}}